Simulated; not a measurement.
{"formula": "La2C2Bi", "space_group": "C2/c", "property": "electric field gradients and quadrupole couplings", "method": {"name": "r²SCAN", "program": "dft", "known_error": "In our tests on 74 crystals, 83 quadrupole couplings of various elements lay typically 10% from the measured ones, and within 25% four times in five, though small ones can be far off."}, "notes": ["The gradients are for atoms at rest. Vzz is the tensor's principal value of largest size. A coupling is the size of eQVzz/h, for the isotope's tabulated quadrupole moment Q (Stone, IAEA, INDC(NDS)-0833, 2021, and for Bi arXiv:2503.19488). The gradients are calculated with harder PAW data than usual, which can change the gradients at elements other than Bi by about a tenth.", "Spin–orbit coupling is left out, which can move the gradients at and beside Bi. In our tests it moved some heavy elements' by next to nothing, and Bi's in Bi₂Se₃ by over half."], "caution": "Some of these results are doubtful; see the notes after them.", "values": {"sites": {"La": {"Vzz_1e21_V_per_m2": -8.98, "asymmetry": 0.4, "isotope": "139La", "quadrupole_coupling_size_MHz": 44.7, "highest_NQR_line_MHz": 9.42}, "C": {"Vzz_1e21_V_per_m2": -6.36, "asymmetry": 0.2}, "Bi": {"Vzz_1e21_V_per_m2": 4.25, "asymmetry": 0.28, "Vzz_axis": "at 37° to its shortest bond (to La)", "isotope": "209Bi", "quadrupole_coupling_size_MHz": 43.4, "highest_NQR_line_MHz": 7.18}}}, "structure": {"cell": {"a": 14.539, "b": 4.477, "c": 7.864, "beta": 102.29}, "sites": [["La", "8f", 0.1418, 0.1939, 0.1295], ["C", "8f", 0.2385, 0.3538, 0.5481], ["Bi", "4e", 0, 0.7003, 0.25]], "relaxed_in": "r²SCAN", "starting_structure": "a calculated one from the Alexandria database"}, "ground_state": {"method": "r²SCAN", "program": "dft", "energy_above_hull_meV_per_atom": 93, "magnetic_order": "none"}, "notes_on_the_results": {"notes": ["By Löwdin's projections, Bi's p orbital along the axis of Vzz holds 1.27 electrons, and the two across it 1.29 each on average. These counts move charge from anions to cations, so they compare only between sites with like neighbours, and to about 0.03 electron. In our tests an imbalance of under 0.2 electron followed the gradient poorly.", "At La and C, a coarser mesh of k-points may change the gradient by up to a quarter, or by 0.04 × 10²¹ V/m² where it is small."]}, "run_times": {"this_property": ["r²SCAN single point with electric field gradients, 2 runs (10 atoms, 800 eV cutoff): 28 s (784 k-points) and 72 s (1,800 k-points) on 16 vCPUs (AMD EPYC).", "r²SCAN single point (10 atoms, 432 k-points): 11 s on 16 vCPUs (AMD EPYC).", "Together these used 30 vCPU-minutes."]}}